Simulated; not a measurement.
{"formula": "Rb3Bi", "space_group": "P6_3/mmc", "property": "band gap", "method": {"name": "HSE06, without phonons or spin–orbit coupling, but for the values that name the coupling", "program": "dft"}, "notes": ["The change that spin–orbit coupling makes to the gap is from HSE06 made self-consistent with it.", "In our tests on 16 gaps under 4 eV, HSE06 with the coupling was 0.2 eV narrower than measured on average, and it can be 1 eV narrower in an ionic crystal."], "caution": "Some of these results are doubtful; see the notes after them.", "structure": {"cell": {"a": 6.407, "c": 11.307}, "sites": [["Rb", "2b", 0, 0, 0.25], ["Rb", "4f", "1/3", "2/3", 0.5833], ["Bi", "2c", "1/3", "2/3", 0.25]], "relaxed_in": "r²SCAN+rVV10", "starting_structure": "a calculated one from the Materials Project"}, "values": {"band_gap_eV": 0.29, "gap_type": "indirect", "valence_top_at": "M", "conduction_bottom_at": "Γ", "least_direct_gap_eV": 0.39, "least_direct_gap_at": "Γ", "band_gap_with_spin_orbit_eV": 0.0}, "ground_state": {"method": "r²SCAN+rVV10", "program": "dft", "energy_above_hull_meV_per_atom": 0, "band_gap_eV": 0.16, "band_gap_with_spin_orbit_eV": 0.0, "magnetic_order": "none"}, "notes_on_the_results": {"notes": ["With the coupling, any gap is under 0.05 eV."], "on_the_method": {"known_error": "In our tests on 27 semiconductors to which it gave under 1 eV, HSE06 missed the measured gap by 0.2 eV on average."}}, "run_times": {"this_property": ["HSE06 single point with band energies, 6 runs (8 atoms): from 18 s (18 k-points, bands at 3 k-points) to 35 s (75 k-points, bands at 6 k-points) on 16 vCPUs (AMD EPYC), summing to 2.5 min.", "HSE06+SOC single point with band energies (8 atoms, 32 k-points, bands at 1 k-point): 2.9 min on 32 vCPUs (AMD EPYC).", "Together these used 2.2 vCPU-hours."]}}